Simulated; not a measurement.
{"formula": "Cu2SiS3", "space_group": "Cmc2_1", "property": "self-trapping of a carrier as a small polaron", "of": {"carrier": "hole"}, "method": {"name": "r²SCAN supercell at one k-point, searched from several distortions in PBEsol, with the carrier's self-interaction avoided by taking its energy from an orbital of the distorted, neutral cell and its forces from a run with a twentieth of it", "program": "VASP 6.6.1, with our DFT code for the permittivities", "known_error": "In 34 cases in oxides and halides, of which only three were free holes, it agreed with measurement on whether a carrier traps itself."}, "notes": ["A starting distortion around a single atom was calculated for Cu and S, and for no other element.", "The remaining notes are on the crystal's structure and ground state.", "r²SCAN puts Cu's and Ag's filled d levels too high, so such a compound's gap is typically 0.6 to 1.1 eV too narrow, and can close."], "caution": "Some of these results are doubtful; see the notes after them.", "structure": {"cell": {"a": 10.912, "b": 6.351, "c": 6.043}, "sites": [["Cu", "8b", 0.1614, 0.1638, 0], ["Si", "4a", 0, 0.3309, 0.471], ["S", "4a", 0, 0.3448, 0.8429], ["S", "8b", 0.1616, 0.177, 0.375]], "relaxed_in": "r²SCAN", "starting_structure": "a calculated one from the Materials Project"}, "values": {"trapping_energy_eV": 0.0}, "ground_state": {"method": "r²SCAN", "program": "our DFT code", "energy_above_hull_meV_per_atom": 8, "magnetic_order": "none"}, "notes_on_the_results": {"notes": ["The supercell has 72 atoms, and its images lie 10.9 Å apart. In that cell, at one mean-value k-point, away from Γ, VASP relaxed six starting distortions with PBEsol, in which none bound the hole, and then the likeliest of them with r²SCAN. In r²SCAN, at that k-point, the undistorted cell's highest filled orbital is 72% on Cu and 28% on S, counting only what lies within spheres about the atoms.", "No self-trapped hole was found. From the likeliest starting structure it spread too far to count as localised in both functionals, even when the forces that it exerts on the atoms were artificially increased. So the trapping energy is given as 0. A large polaron, wider than the cell, isn't ruled out.", "Another form of this crystal is 2 meV per atom lower, so this one may be unstable to a distortion that this supercell can't hold."]}, "run_times": {"this_property": ["Our DFT code, r²SCAN single point (12 atoms, 48 k-points): 7 s on 4 vCPUs (AMD EPYC).", "Our DFT code, r²SCAN DFPT Γ-point phonons, permittivity and Born charges with their ground state (12 atoms, 72 k-points, further k-points of its own for the field's response): 42 s on 16 vCPUs (AMD EPYC)."]}}